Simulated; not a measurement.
{"formula": "LaVO4", "space_group": "P2_1/c", "property": "point defect", "of": {"defect": "interstitial La"}, "method": {"name": "HSE06 supercell at one k-point, with the atoms held where r²SCAN left them after a search in PBEsol, and corrected for its size", "program": "VASP 6.6.1, with our DFT code for the band gap and the permittivities, and pydefect 0.10.1 for the correction", "known_error": "This sort of defect wasn't checked systematically, but donors' levels deeper than 0.1 eV were 0.3 eV from measured ones on average, and anion vacancies' 0.5 eV."}, "notes": ["Charges from +3 to −1 were calculated, in a supercell of 72 atoms whose images lie 9.9 Å apart. There, at one mean-value k-point, away from Γ, VASP relaxed 13 defect structures with PBEsol, and then, with r²SCAN, the best at each charge that the defect held. A relaxation stops, often at its first step in the second functional, once it is predicted to gain under 4 meV more in the first or 8 meV in the second, and that gain is counted. One that runs out of steps may have up to 50 meV left. The size correction (after Kumagai and Oba) uses a static permittivity of 13.4 to 18.7 by axis.", "VASP then ran HSE06 on four of the defect's structures and on the perfect cell, with the atoms held. Those are the states that were stable in r²SCAN or might become so, with any other spin that lay lowest in PBEsol but that neither of the two could hold, and the hybrid hasn't tested any other charge. The valence-band top is the perfect cell's highest level, moved by r²SCAN's step from its k-point to the true top, and the gap of 5.2 eV is HSE06's by our DFT code.", "Where La has a partly filled d or f shell, its levels are less sure, since its structures and spins come from semilocal functionals, and a hybrid too can misplace such a shell.", "Each charge's spin was chosen at a k-point that splits degenerate levels, and in PBEsol unless another came close there, so a higher one may be the true one. Only its likeliest places were calculated, so a lower one may have been missed. Only the nearest neighbours are listed, so longer bonds may be left out.", "In such a compound of V, HSE06's gap may be too wide as well as too narrow, and the levels' depths err with it.", "The remaining notes are on the crystal's structure and ground state.", "A real form can lie above another if it is made at high pressure or temperature. DFT can also misrank two forms, as r²SCAN puts rutile above anatase, and hcp Co above bcc.", "In our tests on thirteen oxides of pentavalent V, the gap in r²SCAN was from 13% narrower than the measured one to 30% wider, and more often wider."], "caution": "Some of these results are doubtful; see the notes after them.", "values": {"host_band_gap_eV": 5.15, "stable_charges": [3, 0], "transition_levels": [{"charges": "+3/0", "above_valence_band_eV": 3.25, "below_conduction_band_eV": 1.9}]}, "structure": {"cell": {"a": 6.724, "b": 7.29, "c": 8.4, "beta": 125.73}, "sites": [["La", "4e", 0.1756, 0.1564, 0.2781], ["V", "4e", 0.3138, 0.6649, 0.1988], ["O", "4e", 0.1116, 0.6562, 0.6141], ["O", "4e", 0.1814, 0.0016, 0.7541], ["O", "4e", 0.3424, 0.6054, 0.0181], ["O", "4e", 0.391, 0.2202, 0.1183]], "relaxed_in": "r²SCAN", "starting_structure": "a measured one from the Crystallography Open Database"}, "ground_state": {"method": "r²SCAN", "program": "our DFT code", "energy_above_hull_meV_per_atom": 10, "magnetic_order": "none"}, "notes_on_the_results": {"notes": ["As the Fermi level rises through the gap, the defect's charge goes from +3 to 0. (+3/0) lies 3.25 eV above the valence-band top and 1.90 eV below the conduction-band bottom. It takes more than one electron at once (negative U), and there the charge +2 lies 0.21 eV higher and +1 lies 0.13 eV higher. No negative state was found to be stable in the gap.", "Counting from the valence-band top, the study from r²SCAN's energies, in the same gap, has (+3/+2) at 3.38 eV; (+2/+1) at 3.47 eV; (+1/0) at 3.79 eV.", "At a charge of +3, it has 7 O at 2.30 to 2.68 Å, and one O atom has moved 0.9 Å away from it. At a charge of 0, with three unpaired electrons and 89% of the atoms' spin on three V, it has 6 O at 2.32 to 2.49 Å.", "At a charge of +2, HSE06 leaves a force of 1.8 eV/Å, net of any in the perfect cell, on an atom of a localised state that misses being stable by 0.21 eV, so that state might gain up to some tenths of an eV by relaxing.", "The remaining notes are on the crystal's structure and ground state.", "The crystal lies 10 meV per atom above another structure of this formula, one from the Materials Project in space group I4_1/amd."]}, "run_times": {"this_property": ["Our DFT code, r²SCAN single point (24 atoms, 36 k-points): 26 s on 4 vCPUs (Intel Xeon).", "Our DFT code, HSE06 single point with band energies (24 atoms, 20 k-points, bands at 3 k-points): 2.5 min on 16 vCPUs (AMD EPYC).", "Our DFT code, r²SCAN single point with band energies (24 atoms, 60 k-points, bands at 4 k-points): 11 s on 16 vCPUs (AMD EPYC).", "Our DFT code, r²SCAN DFPT Γ-point phonons, permittivity and Born charges with their ground state (24 atoms, 36 k-points, further k-points of its own for the field's response): 1.7 min on 16 vCPUs (AMD EPYC).", "pydefect, finite-size charge corrections, 17 runs: 2 to 4 s each on 4 vCPUs, summing to 46 s.", "Its runs, timed or not, include those on the perfect crystal, and the semilocal search for the defect's structures."]}}